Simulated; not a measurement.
{"formula": "Ba2SnSb2", "space_group": "Cmc2_1", "property": "effective masses", "method": {"name": "r²SCAN+rVV10 without spin–orbit coupling or phonons, as the bare bands' conductivity masses, averaged over each edge's carriers at 300 K", "program": "The DFT code and BoltzTraP2 26.3.1", "known_error": "In our tests against HSE06 with spin–orbit coupling, r²SCAN's mean masses were 8% off for the electrons of 12 semiconductors and 13% off for the holes of nine, which were mostly too light."}, "notes": ["A carrier's mass is the harmonic mean over directions.", "The distance to the next band is the least at one k-point, among the states within 0.1 eV of the edge.", "Spin–orbit coupling on its heavy atoms can change the masses markedly.", "Coordinates of k are in the reciprocal axes of the conventional cell."], "caution": "The crystal's structure or ground state is in some doubt; see the notes after the results.", "structure": {"cell": {"a": 4.597, "b": 22.332, "c": 7.39}, "sites": [["Ba", "4a", 0, 0.033, 0], ["Ba", "4a", 0, 0.1961, 0.3163], ["Sn", "4a", 0, 0.3924, 0.2031], ["Sb", "4a", 0, 0.1843, 0.7979], ["Sb", "4a", 0, 0.4197, 0.8265]], "relaxed_in": "r²SCAN+rVV10", "starting_structure": "a calculated one from the Alexandria database"}, "values": {"electron_mass_mₑ": 0.31, "electron_masses_by_direction_mₑ": {"along a": 0.14, "along c": 0.63, "along b": 1.6}, "electron_density_of_states_mass_mₑ": 0.75, "effective_density_of_conduction_states_at_300_K_per_cm3": 1.6e+19, "conduction_bottom_at": "near k = (0, 0, 0.46)", "distance_to_the_next_conduction_band_eV": 0.0, "hole_mass_mₑ": 0.26, "hole_masses_by_direction_mₑ": {"along a": 0.18, "along b": 0.19, "along c": 1.1}, "hole_density_of_states_mass_mₑ": 0.49, "effective_density_of_valence_states_at_300_K_per_cm3": 8.5e+18, "valence_top_at": "near k = (0.09, 1, 0)", "distance_to_the_next_valence_band_eV": 0.44}, "ground_state": {"method": "r²SCAN+rVV10", "program": "dft", "energy_above_hull_meV_per_atom": 3, "magnetic_order": "none"}, "notes_on_the_results": {"notes": ["The remaining notes are on the crystal's structure and ground state.", "In r²SCAN+rVV10, a gap as narrow as this crystal's is often half the real one, or less."]}, "run_times": {"this_property": ["r²SCAN+rVV10 single point with band energies, 6 runs (10 atoms, 60 k-points): from 16 s (bands at 40 k-points) to 39 s (bands at 320 k-points) on 16 vCPUs (AMD EPYC), summing to 2.9 min.", "r²SCAN+rVV10 single point with band energies (10 atoms, 60 k-points, bands at 1 k-point): 21 s on 4 vCPUs (AMD EPYC).", "BoltzTraP2, band interpolation and Boltzmann transport (10 atoms, 4 bands, 653 irreducible k-points): 15 s on 4 vCPUs (AMD EPYC).", "Together these used 49 vCPU-minutes."]}}